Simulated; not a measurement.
{"formula": "Fe3Co4Al", "space_group": "P4/mmm", "property": "phonon spectrum", "method": {"name": "harmonic phonons by finite displacements in r²SCAN", "program": "The DFT code for the forces and phonopy 4.13 for the interpolation, with our own scripts for the force constants and sums", "known_error": "In our tests on crystals that r²SCAN makes magnetic metals, the highest optical frequency at Γ, without any longitudinal shift, was typically 4% from the measured one and at worst 19% (12 crystals), but it gave a stable ferromagnet (hcp Co) a large imaginary mode in two programs."}, "notes": ["The force constants are from frozen waves at 6 distinct wavevectors, on a superlattice that is at least 8 Å across.", "The electrons are smeared by 0.15 eV, which weakens any anomaly that comes from the Fermi surface.", "On a superlattice under 10 Å across the displacements may be off by 5% or more, since it has few of the long waves on which they rest.", "The sums over the modes are given whether or not the crystal survives to each temperature, and leave out anharmonicity, thermal expansion, the electrons' part and the spins' part.", "The k-points can move a metal's low modes far: in our tests a denser mesh raised one by half in one metal, and made a large imaginary one real in another.", "An instability that the Fermi surface causes between the calculated wavevectors could be missed, as could a weak one to a uniform strain.", "The Debye temperature is that of a Debye spectrum with the same mean frequency, and can lie far from the usual one, which rests on the sound waves.", "The dispersion's lines are in the reciprocal axes of the conventional cell, and run from Γ up to the wave that doubles the primitive cell. A point with * is interpolated, which is least sure for the lowest branches, and can make a real mode imaginary. On a superlattice under 10 Å across, a low mode with * can be off by half or more, as one was in our test of HfVGe.", "The remaining notes are on the crystal's structure and ground state.", "r²SCAN can give a metal moments that are too large, or that the real one lacks, and can choose the wrong order."], "structure": {"cell": {"a": 4.013, "c": 5.683}, "sites": [["Fe", "1a", 0, 0, 0], ["Fe", "1b", 0, 0, 0.5], ["Fe", "1c", 0.5, 0.5, 0], ["Co", "4i", 0, 0.5, 0.2445], ["Al", "1d", 0.5, 0.5, 0.5]], "relaxed_in": "r²SCAN", "starting_structure": "a calculated one from the Alexandria database"}, "values": {"has_imaginary_modes": false, "highest_frequency_cm-1": 376, "optical_frequencies_at_gamma_cm-1": [186, 186, 210, 216, 217, 217, 226, 226, 256, 262, 262, 262, 262, 262, 273, 293, 293, 304, 354, 361, 361], "frequencies_at_zone_boundary_cm-1": {"Z": [122, 122, 132, 132, 158, 187, 216, 216, 219, 219, 232, 236, 255, 261, 262, 262, 266, 266, 302, 302, 328, 358, 358, 376], "X": [122, 134, 158, 167, 201, 202, 204, 212, 235, 236, 239, 240, 243, 245, 264, 269, 276, 289, 292, 295, 295, 349, 357, 358], "R": [167, 170, 170, 172, 178, 182, 190, 193, 237, 241, 242, 255, 258, 262, 265, 275, 280, 281, 282, 283, 285, 344, 355, 356], "M": [185, 185, 188, 188, 200, 209, 209, 211, 218, 218, 218, 222, 229, 235, 235, 246, 265, 275, 310, 319, 319, 359, 359, 370], "A": [196, 200, 202, 202, 205, 207, 208, 212, 212, 213, 213, 217, 221, 232, 232, 235, 281, 290, 293, 318, 318, 359, 359, 367]}, "dispersion_cm-1": {"(ζ, 0, 0)": {"ζ = 0": [0, 0, 0, 186, 186, 210, 216, 217, 217, 226, 226, 256, 262, 262, 262, 262, 262, 273, 293, 293, 304, 354, 361, 361], "ζ = 1/8*": [34, 48, 73, 182, 199, 209, 215, 217, 219, 221, 227, 245, 247, 260, 262, 269, 270, 279, 293, 295, 303, 355, 359, 360], "ζ = 1/4*": [68, 92, 141, 171, 201, 210, 211, 223, 225, 227, 230, 231, 231, 256, 263, 273, 274, 288, 291, 294, 300, 355, 356, 359], "ζ = 3/8*": [99, 131, 153, 186, 196, 204, 204, 214, 217, 230, 234, 238, 250, 251, 264, 272, 275, 290, 291, 295, 297, 351, 357, 358], "ζ = 1/2": [122, 134, 158, 167, 201, 202, 204, 212, 235, 236, 239, 240, 243, 245, 264, 269, 276, 289, 292, 295, 295, 349, 357, 358]}, "(ζ, ζ, 0)": {"ζ = 0": [0, 0, 0, 186, 186, 210, 216, 217, 217, 226, 226, 256, 262, 262, 262, 262, 262, 273, 293, 293, 304, 354, 361, 361], "ζ = 1/8*": [62, 67, 96, 195, 196, 211, 216, 216, 216, 221, 224, 240, 242, 256, 257, 272, 273, 283, 292, 298, 302, 356, 358, 359], "ζ = 1/4*": [122, 129, 179, 208, 208, 210, 212, 213, 213, 215, 216, 223, 224, 242, 243, 271, 273, 285, 302, 304, 308, 356, 357, 361], "ζ = 3/8*": [175, 181, 193, 194, 195, 196, 205, 216, 216, 218, 218, 225, 229, 232, 247, 257, 260, 275, 307, 316, 317, 358, 358, 367], "ζ = 1/2": [185, 185, 188, 188, 200, 209, 209, 211, 218, 218, 218, 222, 229, 235, 235, 246, 265, 275, 310, 319, 319, 359, 359, 370]}, "(0, 0, ζ)": {"ζ = 0": [0, 0, 0, 186, 186, 210, 216, 217, 217, 226, 226, 256, 262, 262, 262, 262, 262, 273, 293, 293, 304, 354, 361, 361], "ζ = 1/8*": [33, 33, 48, 188, 188, 203, 203, 213, 218, 236, 236, 254, 254, 255, 261, 265, 268, 268, 294, 294, 309, 359, 360, 360], "ζ = 1/4*": [65, 65, 93, 180, 180, 196, 196, 221, 223, 237, 240, 240, 250, 250, 259, 262, 270, 270, 297, 297, 317, 359, 359, 367], "ζ = 3/8*": [96, 96, 133, 155, 155, 206, 206, 208, 229, 230, 230, 232, 257, 258, 258, 262, 269, 269, 301, 301, 325, 358, 358, 373], "ζ = 1/2": [122, 122, 132, 132, 158, 187, 216, 216, 219, 219, 232, 236, 255, 261, 262, 262, 266, 266, 302, 302, 328, 358, 358, 376]}}, "density_of_states": {"bin_width_cm-1": 20, "percent_of_modes": [0, 0, 0, 0, 1, 1, 2, 3, 5, 9, 14, 15, 11, 11, 7, 7, 0, 9, 3]}, "mean_frequency_cm-1": 245, "mean_frequency_by_element_cm-1": {"Fe": 239, "Co": 230, "Al": 323}, "debye_temperature_of_the_mean_frequency_K": 470, "widest_gap_cm-1": 16, "branch_groups": [{"branches": 21, "range_cm-1": [0, 328], "kinetic_energy_percent": {"Co": 54, "Fe": 42}}, {"branches": 3, "range_cm-1": [344, 376], "kinetic_energy_percent": {"Al": 75, "Co": 20}}], "zero_point_energy_meV_per_atom": 45.6, "vibrational_free_energy_meV_per_atom": {"50 K": 46, "100 K": 44, "200 K": 34, "298 K": 15, "600 K": -86, "1000 K": -278}, "vibrational_entropy_J_per_K_mol_atoms": {"50 K": 0.6, "100 K": 4.5, "200 K": 14.9, "298 K": 23.2, "600 K": 39.6, "1000 K": 52.1}, "isochoric_heat_capacity_J_per_K_mol_atoms": {"50 K": 2.0, "100 K": 10.2, "200 K": 19.2, "298 K": 22.1, "600 K": 24.2, "1000 K": 24.7}, "isochoric_specific_heat_at_298_K_J_per_g_K": 0.411, "mean_on_site_force_constant_N_per_m": {"Fe": 198, "Co": 194, "Al": 172}, "rms_displacement_along_one_axis_at_298_K_Å": {"Fe": 0.057, "Co": 0.057, "Al": 0.063}, "rms_displacement_along_one_axis_at_0_K_Å": {"Fe": 0.037, "Co": 0.037, "Al": 0.046}, "rms_displacement_by_axis_at_298_K_Å": {"Fe": {"c": 0.057, "perpendicular to c": 0.057}, "Co": {"c": 0.057, "perpendicular to c": 0.058}, "Al": {"c": 0.062, "perpendicular to c": 0.064}}}, "ground_state": {"method": "r²SCAN", "program": "dft", "energy_above_hull_meV_per_atom": 0, "magnetic_order": "ferromagnetic"}, "notes_on_the_results": {"notes": ["The zone's boundary is listed only where a wave doubles the cell. The softest mode there has 53% of its kinetic energy on Co and 47% on Fe, and moves the atoms mostly perpendicular to c. Fe moves furthest.", "The forces are those of its calculated ferromagnetic order at 0 K."]}, "run_times": {"this_property": ["r²SCAN single point (8 atoms, 864 k-points, spin-polarised): 66 s on 4 vCPUs (Intel Xeon Platinum 8124M).", "r²SCAN single point, 26 runs (spin-polarised): from 27 s (8 atoms, 864 k-points) to 4.0 min (16 atoms, 432 k-points) on 16 vCPUs, summing to 58 min.", "phonopy, phonon spectrum and thermal properties from given force constants (8 atoms): 1 s on 4 vCPUs (AMD EPYC).", "phonopy, phonon density of states from given force constants (8 atoms): 1 s on 4 vCPUs (AMD EPYC).", "phonopy, phonon dispersion from given force constants (8 atoms): 2 s on 4 vCPUs (AMD EPYC).", "Together these used 15 vCPU-hours."]}}